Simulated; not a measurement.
{"formula": "TiRu", "space_group": "Pm-3m", "property": "relaxed structure and ground state", "method": {"name": "LAK", "program": "VASP 6.6.1", "in_general": "The crystal is relaxed with density functional theory in VASP, a plane-wave PAW code, using LAK, a meta-GGA functional, with spin. DFT starts from a learned potential's guess (PET-MAD or PET-OMat) where that lies near the starting structure, and from the starting structure too where the guess goes far. A few collinear magnetic orders are tried wherever a moment survives, and the relaxation keeps the starting symmetry unless such an order lowers it. All this is at 0 K, for perfectly ordered crystals, without zero-point energy, spin–orbit coupling, a Hubbard U or long-range dispersion forces. VASP gives the energies, forces and stresses, and our own optimiser moves the atoms and the cell, with the stress corrected for the finite cutoff."}, "structure": {"cell": {"a": 3.105}, "sites": [["Ti", "1a", 0, 0, 0], ["Ru", "1b", 0.5, 0.5, 0.5]], "relaxed_in": "LAK", "starting_structure": "a measured one from the Crystallography Open Database", "before_relaxation": {"space_group": "Pm-3m", "cell": {"a": 3.07}, "sites": [["Ti", "1a", 0, 0, 0], ["Ru", "1b", 0.5, 0.5, 0.5]]}}, "values": {"volume_Å3_per_atom": 14.97, "density_g_per_cm3": 8.26, "formation_energy_eV_per_atom": -0.883, "band_gap_eV": 0.0, "magnetic_order": "none"}, "measured": ["Measured at an unlisted temperature: a = 3.070 Å (Russian Metallurgy, page 155, 1973; COD 1537946). The relaxed volume is 3.5% larger."], "notes_on_the_results": {"notes": ["Relaxed TiRu: space group Pm-3m, 2 atoms in the primitive cell, 14.97 Å³ per atom, 8.26 g/cm³", "Neighbours: Ti has 8 Ru at 2.69 Å and 6 Ti at 3.10 Å. Ru has 8 Ti at 2.69 Å and 6 Ru at 3.10 Å.", "Formation energy: −0.883 eV per atom, from ω-Ti (space group P6/mmm, ferrimagnetic in LAK, unlike the real metal; LAK puts this form 16 meV per atom lower than hcp Ti) and hcp Ru (space group P6_3/mmc).", "Magnetism: no moments. No lower state came from starting with parallel spins.", "Band gap (LAK): none, so it is a metal. Its electrons could fill whole bands, but these overlap the next by at least 1.70 eV. The density of states at the Fermi level, averaged over about 0.1 eV, is 0.21 per eV per atom."]}, "run_times": {"this_calculation": ["VASP, LAK single point, 3 runs (2 atoms, light settings): from 21 s (1,372 k-points) to 35 s (1,372 k-points, spin-polarised) on 4 vCPUs (AMD EPYC), summing to 79 s.", "The learned potential PET-OMat, finite-difference Hessian to precondition DFT's relaxation, 2 runs (2 atoms): 12 to 15 s each on 4 vCPUs (AMD EPYC).", "VASP, LAK relaxation, 2 runs (2 atoms, 3 steps): 68 s (1,458 k-points) and 95 s (3,456 k-points) on 4 vCPUs (AMD EPYC).", "VASP, LAK single point with band energies (2 atoms, 1,458 k-points, bands at 140 k-points): 52 s on 4 vCPUs (AMD EPYC).", "Together these used 21 vCPU-minutes."]}}